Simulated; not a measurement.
{"property": "core-level binding energies and their shifts (XPS)", "surface": "β-Si₃N₄(0001) with 6.0 NH₂ and 6.0 NH per nm²", "species": "Hf(NEt2)4 (tetrakis(diethylamido)hafnium), adsorbed whole. No atom of it is within bonding distance of the surface, and it has no ordinary hydrogen bond.", "structure_from": "r²SCAN+rVV10 in our DFT code relaxed it, after a search with a learned potential. It's the lowest structure found in which the adsorbate stays whole, and its reactions, which may lead lower, weren't searched for. In that functional it lies at -1.01 eV from the clean slab and the free adsorbate.", "series": ["Core levels after adsorption of compounds of Hf on β-Si₃N₄(0001) with 6.0 NH₂ and 6.0 NH per nm², changing the ligands", "Core levels after adsorption of Hf(NEt2)4 on the metals, nitrides and oxides that meet in selective deposition, changing the surface"], "slab": "The slab was cut from the bulk crystal, with five atomic planes. Its lowest layers are held at the bulk's places, and their cut bonds are capped with H. Its top was annealed with the learned potential PET-MAD-S 1.6, and r²SCAN+rVV10 then chose among several forms. Here its cell has 45 Si, 73 N, 85 H, Hf and 16 C in all, on 1.50 nm², which makes 0.67 of the added species per nm². The crystal's own narrow channels run straight through the slab, to its held back.", "definition": "A binding energy is the energy that takes one electron out of that atom's core shell, with the other electrons relaxed and the nuclei held, as in the main line of an X-ray photoelectron spectrum (XPS). It counts from the clean face's vacuum level, with the substrate's own lines held where they are on the clean face, as spectra are aligned in practice. A measured spectrum counts from the sample's Fermi level, and so lies several eV lower, so it's the distances between the lines here, the substrate's included, that compare with one. A shift is this line less the other, so that a positive one is a higher binding energy. Its initial-state part is the change in the depth of the shell's Kohn–Sham level without a hole, and its final-state part is the rest, which is negative where the hole is better screened. Satellites, multiplets and vibrations are left out.", "method": "Plane-wave PAW DFT in VASP 6.6.1, in r²SCAN, HSE06 and PBEsol, all on that one structure, with a cutoff of 450 eV, real-space projectors, Gaussian smearing of 0.05 eV, the Γ point, and the Coulomb kernel cut off across the vacuum. The PAW files are Si_GW, N_GW, H, Hf_sv_GW and C. Each energy is the difference of two self-consistent total energies, with and without the hole (ΔSCF). The hole is spherical and has no spin, and the rest of the core is frozen. The runs have no spin. The electron leaves the slab. Our own classical correction turns the thin slab, with a hole in every cell, into a thick solid with one hole. It treats the hole as a charge in a layered dielectric (after Komsa and Pasquarello, Phys. Rev. Lett. 110, 095505, 2013), whose permittivity is the slab's own answer to a field in r²SCAN. With a hole the bands' fillings are held, with few or no empty bands, so VASP's warnings of too few bands and of their order are expected. The energy is minimised until a step gains under 3 meV, or for at most 16 steps (twice, if those still gain over 30), in PBEsol from the ground state's orbitals, and then in each other functional from the last one's. That aims at the state which grows out of the ground state, though where the hole pulls an empty level down, electrons can drift into it. Charges are Bader's, from critic2, and count the hole's own. They're only a rough guide to a shift, since a hole makes its atom's basin swell, and the border between two atoms of one element moves easily. So a species' gain of Bader electrons overstates what the hole draws from the slab, most of all where its atom is bonded to the surface. A bond here is a distance within about 0.4 Å of the sum of two covalent radii.", "scale": "The calculation gives only differences, so each functional is made to match one measured line of each element, which no shift depends on: Hf 4f7/2 at 14.2 eV from the Fermi level in hafnium (as given by the X-Ray Data Booklet), with HSE06 made to match r²SCAN on HfCl4 gas instead; N 1s at 405.52 eV in NH3 gas (as given by Jana and Herbert, 2023); C 1s at 290.84 eV in CH4 gas (as given by Wang and Chong, 2025); Si 2p3/2 at 107.1 eV in SiH4 gas (our estimate from the 107.3 eV that Ozaki et al., 2016 give for Si 2p, which we take for the doublet's centre). ", "known_errors": "Our lab check was on OH, water and small molecules on oxides, half of them on TiO₂. r²SCAN missed 14 measured shifts between two lines of one element in one sample by 0.30 eV on average, or 11% of their mean size (HSE06 by 0.31 eV and PBEsol by 0.29 eV), and by 1.1 at most, and had the right sign in 14 of the 14 of 0.2 eV or more. It missed 4 distances between lines of unlike elements by 0.34 eV on average, or 0.16% (HSE06 by 0.26 eV and PBEsol by 0.53 eV), and by 0.5 at most. That met our own marks. It had no case like this one, with such a species on this sort of substrate, so these values' errors may be larger. A transition metal's own line in a compound is less sure: r²SCAN missed 6 measured shifts of Ti, Cr, Fe and Co between gases by 0.45 eV on average, or 18% (HSE06 by 0.30 eV). The scale of Hf is set in a metallic crystal, and carries over to other materials less well. On such scales r²SCAN's binding energies of gases were off from measurements by -0.1 to +0.1 eV for Sn, -1.2 to -0.3 eV for Ti, -1.1 to -0.3 eV for Cr, +0.3 to +0.4 eV for Fe and +0.2 to +0.9 eV for Co (at most 0.3%), and no other element was tested. A distance between such a line and another element's has that error too, and shifts between like compounds should be surer. On the molecules by which we chose the PAW files, r²SCAN's shifts differed on average from those of all-electron PySCF, whose whole core relaxes, by 0.04 eV for Hf (2%; 3 molecules; 0.25 eV in the final-state part alone), 0.04 eV for N (1%; 8 molecules; 0.02 eV in the final-state part alone), 0.05 eV for C (1%; 10 molecules; 0.03 eV in the final-state part alone) and 0.18 eV for Si (7%; 6 molecules; 0.11 eV in the final-state part alone). In tests on a few insulators and semiconductors, a line moved by 0.03 eV on average and 0.16 at most with the holes twice as far apart, at the same coverage (21 holes, in PBEsol); by 0.03 eV on average and 0.10 at most with a thicker slab (9 holes, in PBEsol); by 0.01 eV on average and 0.08 at most with a finer k-mesh (15 holes, in PBEsol); by 0.03 eV on average and 0.13 at most with a cutoff of 600 eV and exact projectors (9 holes, in r²SCAN). Between our thin slabs of one compound, the distance of the substrate's own lines from each other varies by up to about 0.4 eV (0.7 in SrTiO₃). No shift of a surface species from a free molecule was checked against measurements, and such a one also has the error of the face's vacuum level. The lines are for this coverage, and include the field of the species in the other cells. In three PBEsol tests outside metals, a quarter of the coverage moved a line by 0.14 to 0.37 eV, or 14 to 27% of the species' change to the vacuum level. A line also depends on its structure: bonds 0.02 Å shorter moved one molecule's Hf 4f by 0.22 eV.", "substrate": {"about": "Its own lines are of a hole on one atom near the clean slab's middle, which is only 4 Å under its outermost atoms, moved by their initial-state shifts to the mean of that element's atoms there.", "binding_energy_eV": {"Si 2p3/2": {"r²SCAN": 104.67, "HSE06": 104.68, "PBEsol": 104.55}, "N 1s": {"r²SCAN": 400.42, "HSE06": 400.44, "PBEsol": 400.55}}, "standard_deviation_of_those_atoms'_levels_in_r²SCAN_eV": {"Si": 0.05, "N": 0.1}, "electronic_permittivity_in_the_slab's_middle_in_r²SCAN": 4.0, "change_of_the_vacuum_level_from_the_clean_face's_in_r²SCAN_eV": 0.04}, "lines": [{"line": "Hf 4f7/2", "atom": "Hf1", "which_is": "Hf in Hf(NEt2)4 (which has no bond to the surface), bonded to 4 N", "atoms_like_it_with_itself": 1, "bond_lengths_ang": {"N": [2.04, 2.05, 2.05, 2.06]}, "height_over_the_clean_face's_outermost_heavy_atom_ang": 3.8, "binding_energy_eV": {"r²SCAN": 19.47, "HSE06": 19.47, "PBEsol": 19.17}, "shifts": [{"from": "free Hf(NEt2)4's Hf bonded to 4 N", "eV": {"r²SCAN": -0.58, "HSE06": -0.58, "PBEsol": -0.6}, "initial-state_part_in_r²SCAN_eV": 0.11, "final-state_part_in_r²SCAN_eV": -0.69}], "in_r²SCAN": {"bader_charge_without_and_with_the_hole_e": [2.31, 2.29], "species'_gain_of_bader_electrons_with_the_hole": 0.06, "correction_for_the_hole's_images_already_included_eV": 2.7}}, {"line": "N 1s", "atom": "N2", "which_is": "N in Hf(NEt2)4 (which has no bond to the surface), bonded to 2 C and Hf", "atoms_like_it_with_itself": 4, "bond_lengths_ang": {"C": [1.46, 1.46], "Hf": [2.05]}, "height_over_the_clean_face's_outermost_heavy_atom_ang": 3.1, "binding_energy_eV": {"r²SCAN": 401.86, "HSE06": 401.91, "PBEsol": 402.02}, "shifts": [{"from": "the substrate's own line", "eV": {"r²SCAN": 1.44, "HSE06": 1.47, "PBEsol": 1.47}, "initial-state_part_in_r²SCAN_eV": 1.27, "final-state_part_in_r²SCAN_eV": 0.17}, {"from": "free Hf(NEt2)4's N bonded to 2 C and Hf", "eV": {"r²SCAN": -0.68, "HSE06": -0.71, "PBEsol": -0.71}, "initial-state_part_in_r²SCAN_eV": 0.08, "final-state_part_in_r²SCAN_eV": -0.76}], "in_r²SCAN": {"bader_charge_without_and_with_the_hole_e": [-1.31, -1.2], "species'_gain_of_bader_electrons_with_the_hole": 0.06, "range_of_the_like_atoms'_initial-state_shifts_from_this_one_eV": [-0.23, 0.09], "correction_for_the_hole's_images_already_included_eV": 2.66}}, {"line": "C 1s", "atom": "C3", "which_is": "C in Hf(NEt2)4 (which has no bond to the surface), bonded to 2 H, N and C", "atoms_like_it_with_itself": 8, "bond_lengths_ang": {"H": [1.09, 1.1], "N": [1.46], "C": [1.53]}, "height_over_the_clean_face's_outermost_heavy_atom_ang": 2.6, "binding_energy_eV": {"r²SCAN": 289.7, "HSE06": 289.74, "PBEsol": 289.68}, "shifts": [{"from": "free Hf(NEt2)4's C bonded to 2 H, N and C (the mean of 8 such atoms, at 290.67 eV in r²SCAN, which lie from 290.57 to 290.90)", "eV": {"r²SCAN": -0.97, "HSE06": -0.97, "PBEsol": -1.0}, "initial-state_part_in_r²SCAN_eV": -0.16, "final-state_part_in_r²SCAN_eV": -0.81}], "in_r²SCAN": {"bader_charge_without_and_with_the_hole_e": [0.43, -0.74], "species'_gain_of_bader_electrons_with_the_hole": 0.05, "range_of_the_like_atoms'_initial-state_shifts_from_this_one_eV": [-0.08, 0.39], "correction_for_the_hole's_images_already_included_eV": 2.61}}, {"line": "C 1s", "atom": "C4", "which_is": "C in Hf(NEt2)4 (which has no bond to the surface), bonded to 3 H and C", "atoms_like_it_with_itself": 8, "bond_lengths_ang": {"H": [1.09, 1.09, 1.09], "C": [1.53]}, "height_over_the_clean_face's_outermost_heavy_atom_ang": 3.2, "binding_energy_eV": {"r²SCAN": 289.17, "HSE06": 289.18, "PBEsol": 289.16}, "shifts": [{"from": "free Hf(NEt2)4's C bonded to 3 H and C", "eV": {"r²SCAN": -0.82, "HSE06": -0.82, "PBEsol": -0.82}, "initial-state_part_in_r²SCAN_eV": -0.04, "final-state_part_in_r²SCAN_eV": -0.78}], "in_r²SCAN": {"bader_charge_without_and_with_the_hole_e": [0.03, -1.09], "species'_gain_of_bader_electrons_with_the_hole": 0.05, "range_of_the_like_atoms'_initial-state_shifts_from_this_one_eV": [-0.06, 0.16], "correction_for_the_hole's_images_already_included_eV": 2.63}}], "agreement_of_the_functionals": {"shifts_whose_sign_they_agree_on": 5, "shifts_whose_sign_they_disagree_on": 0, "their_mean_span": "0.02 eV, or 3% of the shifts' mean size"}, "clean_face's_top_atoms'_binding_energies_in_r²SCAN_eV": ["N bonded to 2 H and Si, 0.0 Å deep: 402.16", "N bonded to H and 2 Si, 1.5 Å deep: 400.95", "N bonded to 3 Si, 1.2 Å deep: 400.59", "N bonded to 3 Si, 2.9 Å deep: 400.64"], "structure": {"about": "In Å, with z along the outward normal. The atoms with lines are numbered, and the rest of the species and the slab's nearest atoms follow.", "cell_ang": [[13.158, 0.0, 0.0], [-6.579, 11.395, 0.0], [0.0, 0.0, 27.0]], "atoms": ["Hf1 0.00 0.00 0.00", "N2 -1.84 0.49 -0.75", "C3 0.94 2.76 -1.19", "C4 -3.98 -0.81 -0.64", "C 0.78 3.99 -0.30", "N 1.27 1.53 -0.47", "C 2.53 1.59 0.28", "C 3.78 1.77 -0.57", "H 0.06 3.81 0.49", "H 1.73 4.29 0.16", "H 0.43 4.84 -0.90", "H 0.01 2.58 -1.73", "H 1.70 2.97 -1.96", "H 2.49 2.39 1.03", "H 2.62 0.66 0.86", "H 3.91 0.95 -1.28", "H 3.75 2.70 -1.14", "H 4.66 1.81 0.08", "C 1.14 1.01 3.94", "C 0.13 1.28 2.83", "N -0.21 0.11 2.03", "C -0.86 -0.95 2.78", "C -2.19 -0.56 3.42", "H 1.42 1.95 4.44", "H 2.05 0.56 3.53", "H 0.74 0.34 4.70", "H -0.77 1.74 3.27", "H 0.54 2.04 2.16", "H -0.20 -1.37 3.55", "H -1.05 -1.78 2.08", "H -2.86 -0.13 2.67", "H -2.06 0.18 4.21", "H -2.68 -1.43 3.86", "C -2.96 2.73 -1.07", "C -2.39 1.69 -0.11", "C -2.82 -0.30 -1.48", "H -3.76 2.31 -1.69", "H -3.38 3.57 -0.50", "H -2.19 3.12 -1.73", "H -3.16 1.42 0.63", "H -1.58 2.16 0.48", "H -2.29 -1.15 -1.93", "H -3.22 0.26 -2.34", "H -4.60 0.00 -0.26", "H -4.63 -1.45 -1.25", "H -3.63 -1.39 0.22", "C 2.91 -1.72 -1.16", "C 1.76 -2.65 -0.83", "N 0.54 -1.92 -0.52", "C -0.62 -2.81 -0.41", "C -0.45 -3.99 0.55", "H 2.67 -1.09 -2.03", "H 3.80 -2.31 -1.40", "H 3.15 -1.08 -0.32", "H 1.58 -3.32 -1.69", "H 2.05 -3.29 0.01", "H -0.90 -3.19 -1.40", "H -1.49 -2.21 -0.08", "H -1.41 -4.49 0.69", "H -0.08 -3.66 1.52", "H 0.25 -4.72 0.15", "H -1.11 1.11 -2.97", "H -2.85 -2.37 -3.75", "H -2.18 2.13 -3.76", "H 0.42 5.82 -2.98", "H 0.41 -1.80 -2.96", "H 2.23 0.98 -2.98", "H -4.20 -2.97 -2.97", "H 5.64 -2.59 -2.98", "H 3.69 1.43 -3.66", "H 4.46 -1.66 -3.70", "H 0.17 -3.28 -3.72", "N -1.48 1.41 -3.86", "N 0.47 -2.32 -3.83", "H 0.17 4.33 -3.69", "H -2.10 -0.57 -4.65", "H 1.33 2.78 -4.64", "H 2.53 -1.88 -4.63", "H -4.26 4.68 -2.97", "N 2.71 1.23 -3.83", "N 5.12 -2.40 -3.83", "H -6.21 2.01 -2.97", "N -3.84 -2.58 -3.83", "H -4.06 1.92 -4.64", "N 0.49 5.28 -3.83"]}, "run_times": ["the ground state of a slab in VASP, in PBEsol and then r²SCAN and then HSE06, with its answer to a field (220 atoms): 3,690 s on 16 vCPUs (AMD EPYC).", "a core hole of a slab in VASP, in PBEsol and then r²SCAN and then HSE06, 4 runs (220 atoms): 1,645 to 2,280 s each on 16 vCPUs (AMD EPYC, Intel Xeon)."]}